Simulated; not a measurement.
{"formula": "KCu2ICl2", "space_group": "P2_1/m", "property": "orbital make-up of the electronic states", "method": {"name": "r²SCAN+rVV10, with Löwdin's projections of the states", "program": "our DFT code", "known_error": "In our tests on 61 crystals, our DFT code and VASP agreed within 0.05 eV on a centre and 1 point on a share nine times in ten, but another choice of orbitals often changes a share by 10 to 60% of itself, and typically moves a centre by 0.1 eV, or by 0.3 for an early metal's d and 0.7 for a metal's p."}, "notes": ["Our DFT code projects the states on free atoms' orbitals, made orthogonal by Löwdin's method, and our own script averages over energy, so counts and shares are approximate.", "A shell's centre is the mean energy of the middle 80% of its filled states, over all its element's atoms, and its marks are the means around their 10% and 90% points. Its count includes its share of the bonds, so a formally empty shell has one too.", "Energies are from the valence-band top, and states are counted down to −12 eV, or −17 for K 3p, I 5p and Cl 3p. A shell may have gaps between its marks, so its centre is a mean and needn't be a level. Weight in a distant band can pull a mark far out, and the centre too.", "The shares of the highest filled and the lowest empty state are means over any states that are degenerate with them. Those within 0.3 eV can differ, since a flatter band nearby can outweigh that state.", "These states are calculated without spin–orbit coupling, which would split I 5p.", "The remaining notes are on the crystal's structure and ground state.", "r²SCAN binds monovalent Cu in halides too weakly against divalent Cu and the metal, by 0.3 to 0.5 eV for each Cu atom in our tests against measurement. So it makes the real CuCl, CuBr and CuI unstable, and halides with less Cu too stable.", "r²SCAN+rVV10 puts Cu's and Ag's filled d levels too high, so such a compound's gap is typically 1 to 2 eV too narrow, and can close."], "caution": "Some of these results are doubtful; see the notes after them.", "values": {"filled_shells": {"K 3p": {"electrons_per_atom": 6.0, "centre_eV": -13.2, "lower_mark_eV": -13.3, "upper_mark_eV": -13.1}, "Cu 3d": {"electrons_per_atom": 9.8, "centre_eV": -1.2, "lower_mark_eV": -3.2, "upper_mark_eV": -0.2}, "I 5p": {"electrons_per_atom": 5.4, "centre_eV": -3.18, "lower_mark_eV": -5.0, "upper_mark_eV": -0.3}, "Cl 3p": {"electrons_per_atom": 5.7, "centre_eV": -3.39, "lower_mark_eV": -4.8, "upper_mark_eV": -1.0}}, "shares_within_0.3_eV_of_the_valence_band_top_percent": {"Cu 3d": 70, "I 5p": 14, "Cl 3p": 14, "the rest": 2}, "shares_within_0.3_eV_of_the_conduction_band_bottom_percent": {"I 5p": 17, "Cu 3d": 4, "Cl 3p": 4, "the rest": 74}, "shares_of_the_highest_filled_state_percent": {"Cu 3d": 56, "I 5p": 33, "Cl 3p": 8, "the rest": 2}, "shares_of_the_lowest_empty_state_percent": {"I 5p": 15, "Cu 3d": 4, "Cl 3p": 3, "the rest": 78}}, "structure": {"cell": {"a": 7.237, "b": 5.15, "c": 8.441, "beta": 111.22}, "sites": [["K", "2e", 0.1745, 0.25, 0.3723], ["Cu", "4f", 0.3899, 0.5008, 0.8448], ["I", "2e", 0.7325, 0.25, 0.9323], ["Cl", "2e", 0.1018, 0.25, 0.7094], ["Cl", "2e", 0.61, 0.25, 0.3898]], "relaxed_in": "r²SCAN+rVV10", "starting_structure": "a calculated one, made by putting other elements into a structure from the Materials Project or the Crystallography Open Database and relaxing it with the learned potential PET-OMat"}, "ground_state": {"method": "r²SCAN+rVV10", "program": "our DFT code", "energy_above_hull_meV_per_atom": 4, "magnetic_order": "none"}, "notes_on_the_results": {"notes": ["The highest energy at which K 3p holds most of the states is −13.09 eV, and the next band begins 7.20 eV above that.", "The rest of the states lies in shells that aren't named, such as most elements' outer s, or in no orbital, as between the atoms. At the conduction-band bottom it is so large that the named shells are a poor description. Most metals' empty p shells aren't projected on, so their neighbours' counts and shares take in part of that weight."]}, "run_times": {"this_property": ["Our DFT code, r²SCAN+rVV10 single point with density of states (12 atoms, 80 k-points, 693-point k-mesh for the density of states): 53 s on 16 vCPUs (Intel Xeon)."]}}